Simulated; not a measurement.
{"formula": "PbCO3", "space_group": "Pnma", "property": "phonon spectrum", "method": {"name": "harmonic phonons by finite displacements in r²SCAN", "program": "The DFT code for the forces and phonopy 4.13 for the interpolation, with our own scripts for the force constants and sums", "known_error": "In our tests of r²SCAN on insulators without moments, the highest optical frequency at Γ, without any longitudinal shift, was typically 1.3% from the measured one (91 crystals) and the entropy at 298 K 1.2% (62), with nine in ten within about 6 and 4%, but one soft polar mode was 30% too low."}, "notes": ["The force constants are from frozen waves at 8 distinct wavevectors, on a superlattice that is at least 10 Å across.", "The LO–TO splitting is from Born charges and ε∞ found by perturbation theory with r²SCAN.", "The optical frequencies at Γ are without the shift of the longitudinal modes.", "The sums over the modes are given whether or not the crystal survives to each temperature, and leave out anharmonicity and thermal expansion.", "An instability between the calculated wavevectors could be missed, as could a weak one to a uniform strain.", "The Debye temperature is that of a Debye spectrum with the same mean frequency, and can lie far from the usual one, which rests on the sound waves.", "The dispersion's lines are in the reciprocal axes of the conventional cell, and run from Γ up to the wave that doubles the primitive cell. A point with * is interpolated, which is least sure for the lowest branches, and can make a real mode imaginary. At ζ = 0 the longitudinal modes have their shift for that direction.", "Wavevectors q are in the reciprocal axes of the conventional cell.", "The vibrations are calculated without spin–orbit coupling, which can shift them with such heavy atoms.", "The remaining notes are on the crystal's structure and ground state.", "The gap in r²SCAN is typically 20 to 30% too narrow, by our tests.", "With spin–orbit coupling a gap in r²SCAN is usually too narrow, so it needn't be nearer the real one than the gap without."], "values": {"has_imaginary_modes": false, "highest_frequency_cm-1": 1509, "optical_frequencies_at_gamma_cm-1": [21, 57, 57, 57, 59, 64, 67, 69, 81, 91, 94, 101, 105, 109, 115, 118, 127, 139, 143, 149, 151, 155, 158, 161, 175, 182, 182, 203, 215, 230, 237, 243, 249, 667, 673, 675, 675, 678, 681, 695, 698, 837, 837, 869, 870, 1068, 1069, 1071, 1073, 1372, 1389, 1389, 1398, 1404, 1405, 1413, 1494], "highest_longitudinal_frequency_at_gamma_cm-1": 1509, "frequencies_at_zone_boundary_cm-1": {"q = (0, 0, 1/2)": [32, 32, 36, 36, 52, 52, 64, 64, 76, 76, 77, 77, 91, 91, 107, 107, 112, 112, 131, 131, 144, 144, 149, 149, 164, 164, 168, 168, 197, 197, 219, 219, 246, 246, 249, 249, 671, 671, 680, 680, 685, 685, 689, 689, 837, 837, 869, 869, 1070, 1070, 1071, 1071, 1380, 1380, 1393, 1393, 1409, 1409, 1497, 1497], "q = (1/2, 0, 0)": [34, 34, 46, 46, 46, 46, 51, 51, 79, 79, 85, 85, 94, 94, 97, 97, 100, 100, 137, 137, 141, 141, 165, 165, 170, 170, 188, 188, 193, 193, 198, 198, 238, 238, 245, 245, 673, 673, 676, 676, 678, 678, 695, 695, 855, 855, 856, 856, 1070, 1070, 1071, 1071, 1387, 1387, 1399, 1399, 1402, 1402, 1438, 1438], "q = (0, 1/2, 1/2)": [40, 40, 52, 52, 56, 56, 66, 66, 69, 69, 77, 77, 102, 102, 117, 117, 121, 121, 125, 125, 141, 141, 158, 158, 169, 169, 182, 182, 188, 188, 201, 201, 241, 241, 250, 250, 678, 678, 678, 678, 691, 691, 694, 694, 837, 837, 869, 869, 1066, 1066, 1069, 1069, 1377, 1377, 1395, 1395, 1401, 1401, 1496, 1496], "q = (1/2, 1/2, 0)": [43, 43, 43, 43, 65, 65, 65, 65, 86, 86, 86, 86, 116, 116, 116, 116, 134, 134, 134, 134, 148, 148, 148, 148, 175, 175, 175, 175, 192, 192, 192, 192, 239, 239, 239, 239, 680, 680, 680, 680, 691, 691, 691, 691, 855, 855, 855, 855, 1068, 1068, 1068, 1068, 1399, 1399, 1399, 1399, 1428, 1428, 1428, 1428], "q = (1/2, 0, 1/2)": [43, 43, 45, 45, 46, 46, 47, 47, 79, 79, 86, 86, 91, 91, 92, 92, 112, 112, 120, 120, 153, 153, 159, 159, 170, 170, 191, 191, 192, 192, 195, 195, 240, 240, 244, 244, 675, 675, 676, 676, 687, 687, 689, 689, 855, 855, 856, 856, 1070, 1070, 1070, 1070, 1391, 1391, 1397, 1397, 1420, 1420, 1426, 1426], "q = (1/2, 1/2, 1/2)": [47, 47, 47, 47, 50, 50, 50, 50, 92, 92, 92, 92, 95, 95, 95, 95, 141, 141, 141, 141, 147, 147, 147, 147, 179, 179, 179, 179, 194, 194, 194, 194, 238, 238, 238, 238, 680, 680, 680, 680, 690, 690, 690, 690, 855, 855, 855, 855, 1068, 1068, 1068, 1068, 1397, 1397, 1397, 1397, 1432, 1432, 1432, 1432], "q = (0, 1/2, 0)": [48, 48, 52, 52, 60, 60, 64, 64, 73, 73, 101, 101, 108, 108, 117, 117, 127, 127, 131, 131, 136, 136, 161, 161, 167, 167, 167, 167, 194, 194, 196, 196, 243, 243, 247, 247, 679, 679, 685, 685, 688, 688, 690, 690, 836, 836, 869, 869, 1066, 1066, 1069, 1069, 1384, 1384, 1387, 1387, 1425, 1425, 1476, 1476]}, "dispersion_cm-1": {"(ζ, 0, 0)": {"ζ = 0": [0, 0, 0, 21, 57, 57, 57, 59, 64, 67, 69, 81, 91, 101, 105, 109, 115, 118, 127, 139, 143, 149, 151, 155, 158, 161, 175, 182, 182, 203, 215, 229, 230, 237, 248, 249, 667, 673, 675, 675, 678, 681, 695, 698, 837, 843, 869, 870, 1068, 1071, 1071, 1073, 1372, 1389, 1389, 1398, 1404, 1405, 1413, 1494], "ζ = 1/4*": [22, 26, 27, 42, 49, 52, 54, 56, 63, 77, 78, 82, 88, 92, 102, 104, 111, 113, 138, 138, 141, 142, 160, 162, 163, 168, 174, 182, 185, 199, 206, 221, 233, 238, 247, 247, 669, 674, 676, 676, 677, 680, 694, 697, 843, 847, 865, 866, 1069, 1070, 1071, 1072, 1376, 1393, 1394, 1399, 1404, 1406, 1410, 1476], "ζ = 1/2": [34, 34, 46, 46, 46, 46, 51, 51, 79, 79, 85, 85, 94, 94, 97, 97, 100, 100, 137, 137, 141, 141, 165, 165, 170, 170, 188, 188, 193, 193, 198, 198, 238, 238, 245, 245, 673, 673, 676, 676, 678, 678, 695, 695, 855, 855, 856, 856, 1070, 1070, 1071, 1071, 1387, 1387, 1399, 1399, 1402, 1402, 1438, 1438]}, "(0, ζ, 0)": {"ζ = 0": [0, 0, 0, 21, 57, 57, 57, 59, 64, 67, 69, 81, 93, 101, 105, 109, 115, 118, 123, 139, 143, 149, 151, 155, 158, 161, 175, 182, 182, 203, 215, 230, 237, 243, 249, 250, 667, 673, 675, 675, 681, 683, 695, 698, 837, 837, 869, 870, 1068, 1069, 1071, 1073, 1372, 1389, 1389, 1398, 1404, 1405, 1494, 1509], "ζ = 1/4*": [26, 32, 47, 49, 59, 61, 61, 61, 65, 74, 86, 95, 96, 101, 102, 111, 123, 126, 133, 136, 139, 152, 160, 162, 165, 166, 168, 173, 181, 197, 208, 212, 236, 241, 247, 251, 675, 676, 679, 680, 683, 684, 693, 693, 836, 837, 869, 869, 1066, 1069, 1069, 1071, 1377, 1388, 1389, 1390, 1406, 1435, 1466, 1501], "ζ = 1/2": [48, 48, 52, 52, 60, 60, 64, 64, 73, 73, 101, 101, 108, 108, 117, 117, 127, 127, 131, 131, 136, 136, 161, 161, 167, 167, 167, 167, 194, 194, 196, 196, 243, 243, 247, 247, 679, 679, 685, 685, 688, 688, 690, 690, 836, 836, 869, 869, 1066, 1066, 1069, 1069, 1384, 1384, 1387, 1387, 1425, 1425, 1476, 1476]}, "(0, 0, ζ)": {"ζ = 0": [0, 0, 0, 21, 57, 57, 57, 59, 64, 67, 69, 81, 91, 93, 101, 109, 115, 118, 127, 139, 143, 144, 151, 155, 158, 161, 175, 182, 182, 203, 215, 230, 237, 243, 247, 258, 667, 673, 675, 678, 680, 681, 695, 698, 837, 837, 869, 870, 1068, 1069, 1071, 1073, 1372, 1389, 1389, 1398, 1404, 1413, 1494, 1501], "ζ = 1/4*": [18, 20, 28, 39, 48, 55, 55, 64, 65, 75, 76, 85, 92, 97, 103, 107, 107, 113, 126, 136, 143, 148, 150, 155, 157, 161, 171, 176, 187, 209, 209, 227, 240, 246, 248, 255, 669, 674, 677, 679, 681, 683, 692, 696, 837, 837, 869, 870, 1069, 1070, 1071, 1072, 1374, 1386, 1390, 1396, 1405, 1412, 1495, 1500], "ζ = 1/2": [32, 32, 36, 36, 52, 52, 64, 64, 76, 76, 77, 77, 91, 91, 107, 107, 112, 112, 131, 131, 144, 144, 149, 149, 164, 164, 168, 168, 197, 197, 219, 219, 246, 246, 249, 249, 671, 671, 680, 680, 685, 685, 689, 689, 837, 837, 869, 869, 1070, 1070, 1071, 1071, 1380, 1380, 1393, 1393, 1409, 1409, 1497, 1497]}}, "density_of_states": {"bin_width_cm-1": 100, "percent_of_modes": [22, 29, 9, 0, 0, 0, 13, 0, 7, 0, 7, 0, 0, 6, 7, 0]}, "mean_frequency_cm-1": 486, "mean_frequency_by_element_cm-1": {"Pb": 68, "C": 980, "O": 461}, "debye_temperature_of_the_mean_frequency_K": 932, "widest_gap_cm-1": 409, "branch_groups": [{"branches": 36, "range_cm-1": [0, 258], "kinetic_energy_percent": {"O": 60, "Pb": 33}}, {"branches": 8, "range_cm-1": [667, 698], "kinetic_energy_percent": {"O": 92}}, {"branches": 4, "range_cm-1": [836, 870], "kinetic_energy_percent": {"C": 79, "O": 21}}, {"branches": 4, "range_cm-1": [1066, 1073], "kinetic_energy_percent": {"O": 100}}, {"branches": 8, "range_cm-1": [1372, 1509], "kinetic_energy_percent": {"C": 73, "O": 27}}], "zero_point_energy_meV_per_atom": 90.4, "vibrational_free_energy_meV_per_atom": {"50 K": 90, "100 K": 86, "200 K": 71, "298 K": 48, "600 K": -53, "1000 K": -237}, "vibrational_entropy_J_per_K_mol_atoms": {"50 K": 4.0, "100 K": 10.1, "200 K": 18.9, "298 K": 25.2, "600 K": 38.4, "1000 K": 49.8}, "isochoric_heat_capacity_J_per_K_mol_atoms": {"50 K": 6.3, "100 K": 11.0, "200 K": 14.5, "298 K": 16.7, "600 K": 21.0, "1000 K": 23.2}, "isochoric_specific_heat_at_298_K_J_per_g_K": 0.313, "mean_on_site_force_constant_N_per_m": {"Pb": 77, "C": 847, "O": 355}, "rms_displacement_along_one_axis_at_298_K_Å": {"Pb": 0.116, "C": 0.105, "O": 0.136}, "rms_displacement_along_one_axis_at_0_K_Å": {"Pb": 0.038, "C": 0.056, "O": 0.071}, "rms_displacement_by_axis_at_298_K_Å": {"Pb": {"a": 0.115, "b": 0.122, "c": 0.11}, "C": {"a": 0.101, "b": 0.103, "c": 0.111}, "O": {"a": 0.146, "b": 0.128, "c": 0.132}}}, "measured": ["The measured heat capacity is 17.48 J/(K·mol of atoms), at 298 K (quoted by the CRC Handbook of Chemistry and Physics, 2000).", "The measured standard entropy is 26.2 J/(K·mol of atoms), at 298 K (quoted by the CRC Handbook of Chemistry and Physics, 2000).", "The measured highest Raman-active phonon that isn't an LO mode is 1477 cm⁻¹, at 298 K, by Raman spectroscopy, on a single crystal (Martens et al., American Mineralogist, 2004).", "A measured heat capacity is at constant pressure, and so tends to lie above one at constant volume. It also includes any share of the spins and of the conduction electrons.", "A measured entropy includes any share of the spins and of the conduction electrons, and what expansion adds, which a value at a fixed volume leaves out.", "A measured frequency includes anharmonicity, which a harmonic one leaves out, and a mode that the measurement doesn't see can lie higher.", "Measured: heat capacity 87.4 J/(mol K) (orthorhombic, 298 K).", "Measured: heat capacity 87.4 J/(mol K) (cerussite, 298 K).", "Measured: standard entropy 131 J/(mol K) (orthorhombic, 298 K).", "Measured: standard entropy 131 J/(mol K) (298.15 K, evaluated compilation)."], "structure": {"cell": {"a": 6.095, "b": 5.189, "c": 8.529}, "sites": [["Pb", "4c", 0.2459, 0.25, 0.0831], ["C", "4c", 0.0886, 0.25, 0.7397], ["O", "4c", 0.097, 0.25, 0.5887], ["O", "8d", 0.0906, 0.0351, 0.8154]], "relaxed_in": "r²SCAN", "starting_structure": "a measured one from the Crystallography Open Database"}, "ground_state": {"method": "r²SCAN", "program": "dft", "energy_above_hull_meV_per_atom": 0, "magnetic_order": "none"}, "notes_on_the_results": {"notes": ["The zone's boundary is listed only where a wave doubles the cell. The softest mode there has 92% of its kinetic energy on Pb, and moves the atoms mostly along b. Pb moves furthest."]}, "run_times": {"this_property": ["r²SCAN single point (20 atoms, 64 k-points): 16 s on 4 vCPUs (AMD EPYC).", "r²SCAN single point, 78 runs: from 7 s (20 atoms, 64 k-points) to 28 s (40 atoms, 32 k-points) on 16 vCPUs, summing to 24 min.", "r²SCAN DFPT permittivity and Born charges with their ground state (20 atoms, 36 k-points, further k-points of its own for the field's response): 18 s on 16 vCPUs (AMD EPYC).", "phonopy, phonon spectrum and thermal properties from given force constants (20 atoms): 4 s on 4 vCPUs (AMD EPYC).", "phonopy, phonon density of states from given force constants (20 atoms): 3 s on 4 vCPUs (AMD EPYC).", "phonopy, phonon dispersion from given force constants (20 atoms): 1 s on 4 vCPUs (AMD EPYC).", "Together these used 6.4 vCPU-hours."]}}